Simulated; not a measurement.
{"formula": "BaSrH4", "space_group": "P4/mmm", "property": "effective masses", "method": {"name": "r²SCAN without spin–orbit coupling or phonons, as the bare bands' conductivity masses, averaged over each edge's carriers at 300 K", "program": "The DFT code and BoltzTraP2 26.3.1", "known_error": "In our tests against HSE06 with spin–orbit coupling, r²SCAN's mean masses were 8% off for the electrons of 12 semiconductors and 13% off for the holes of nine, which were mostly too light."}, "notes": ["A carrier's mass is the harmonic mean over directions.", "The distance to the next band is the least at one k-point, among the states within 0.1 eV of the edge.", "The remaining notes are on the crystal's structure and ground state.", "The gap in r²SCAN is typically 20 to 30% too narrow, by our tests."], "structure": {"cell": {"a": 4.296, "c": 6.144}, "sites": [["Ba", "1a", 0, 0, 0], ["Sr", "1d", 0.5, 0.5, 0.5], ["H", "4i", 0, 0.5, 0.2639]], "relaxed_in": "r²SCAN", "starting_structure": "a calculated one from the Alexandria database"}, "values": {"electron_mass_mₑ": 0.55, "electron_masses_by_direction_mₑ": {"in the ab plane": 0.46, "along c": 0.92}, "electron_density_of_states_mass_mₑ": 0.57, "effective_density_of_conduction_states_at_300_K_per_cm3": 1.1e+19, "conduction_bottom_at": "M", "distance_to_the_next_conduction_band_eV": 0.7, "hole_mass_mₑ": 0.43, "hole_density_of_states_mass_mₑ": 0.42, "effective_density_of_valence_states_at_300_K_per_cm3": 6.8e+18, "valence_top_at": "Γ", "distance_to_the_next_valence_band_eV": 1.24}, "ground_state": {"method": "r²SCAN", "program": "dft", "energy_above_hull_meV_per_atom": 47, "magnetic_order": "none"}, "run_times": {"this_property": ["r²SCAN single point with band energies, 6 runs (6 atoms, 96 k-points): from 7 s (bands at 26 k-points) to 12 s (bands at 320 k-points) on 4 vCPUs (Intel Xeon), summing to 57 s.", "BoltzTraP2, band interpolation and Boltzmann transport (6 atoms, 2 bands, 252 irreducible k-points): 16 s on 4 vCPUs (AMD EPYC).", "Together these used 4.9 vCPU-minutes."]}}